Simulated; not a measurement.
{"formula": "Zn", "space_group": "P6_3/mmc", "property": "plasma frequency and Fermi velocity", "method": {"name": "r²SCAN", "program": "The DFT code and BoltzTraP2 26.3.1", "known_error": "In our tests on 28 metals, its plasma frequencies missed the measured ones by 13% in the median and were mostly too high, most of all in the magnets Fe and FeSn, at 1.7 and 2.6 times the measured."}, "notes": ["BoltzTraP2 interpolated the bands from 1638 irreducible k-points. The sums over the Fermi surface are at 300 K, without spin–orbit coupling. The plasma frequency is Drude's, unscreened. All electrons are taken to have one mean free path λ, which isn't calculated. Correlations that make electrons heavier are left out.", "The remaining notes are on the crystal's structure and ground state.", "A crystal with this formula and space group has been made, but this one began from another, predicted structure, and needn't have the same arrangement of atoms."], "structure": {"cell": {"a": 2.587, "c": 10.124}, "sites": [["Zn", "2a", 0, 0, 0], ["Zn", "2c", "1/3", "2/3", 0.25]], "relaxed_in": "r²SCAN", "starting_structure": "a calculated one from the Alexandria database"}, "values": {"plasma_frequency_eV": 8.52, "rms_fermi_velocity_1e5_m_per_s": 14.6, "resistivity_times_mean_free_path_1e-16_ohm_m2": 10.3, "lowest_plasma_frequency_eV": 8.12, "highest_plasma_frequency_eV": 9.27, "resistivity_times_mean_free_path_along_best_axis_1e-16_ohm_m2": 9.62, "resistivity_times_mean_free_path_along_worst_axis_1e-16_ohm_m2": 10.7}, "ground_state": {"method": "r²SCAN", "program": "dft", "energy_above_hull_meV_per_atom": 9, "magnetic_order": "none"}, "notes_on_the_results": {"notes": ["The plasma frequency is 8.12 eV in the ab plane and 9.27 along c, with a root mean square of 8.52. On their own k-mesh, these sums have 0.19 states per eV and atom at the Fermi level.", "The resistivity times λ is 10.7 × 10⁻¹⁶ Ω m² in the ab plane and 9.62 along c, with a harmonic mean of 10.3.", "The remaining notes are on the crystal's structure and ground state.", "The crystal lies 9 meV per atom above another structure of this formula, a measured one (COD 9008522) in space group P6_3/mmc too but with its atoms arranged differently."]}, "run_times": {"this_property": ["r²SCAN single point with band energies, 8 runs (4 atoms, 900 k-points): from 4 s (bands at 111 k-points) to 12 s (bands at 819 k-points) on 4 vCPUs (AMD EPYC), summing to 57 s.", "BoltzTraP2, band interpolation and Boltzmann transport, 4 runs (4 atoms, 6 bands): from 9 s (111 irreducible k-points) to 32 s (1,638 irreducible k-points) on 4 vCPUs (AMD EPYC), summing to 65 s.", "Together these used 8.1 vCPU-minutes."]}}